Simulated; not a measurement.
{"formula": "Sc8Cu2Ga", "space_group": "C2/m", "property": "magnetic moments under pressure", "method": {"name": "r²SCAN, from cells of slightly less and more volume with the shape and atoms relaxed, at 0 K", "program": "dft", "known_error": "In our tests of r²SCAN on three strongly magnetic metals, the net moment's fall with pressure was within 12% of the measured one in two of them, but three times too small in YFe₂, and in 29 crystals whose d ln m/d ln V was 1 or more, another meta-GGA found no magnetic order in half, and typically differed by a factor of two in the rest."}, "caution": "The crystal's structure or ground state is in some doubt; see the notes after the results.", "structure": {"cell": {"a": 17.565, "b": 3.298, "c": 8.181, "beta": 103.24}, "sites": [["Sc", "4i", 0.1191, 0, 0.477], ["Sc", "4i", 0.1942, 0, 0.8544], ["Sc", "4i", 0.3699, 0, 0.853], ["Sc", "4i", 0.466, 0, 0.265], ["Cu", "4i", 0.2548, 0, 0.3746], ["Ga", "2a", 0, 0, 0]], "relaxed_in": "r²SCAN", "starting_structure": "a calculated one from the Alexandria database"}, "values": {"log_moment_slope_with_log_volume": 2.18, "hydrostatic_bulk_modulus_GPa": 66.6}, "ground_state": {"method": "r²SCAN", "program": "dft", "energy_above_hull_meV_per_atom": 97, "magnetic_order": "antiferromagnetic", "kind_of_order_is_decided_in_this_method": false}, "notes_on_the_results": {"notes": ["With 2% less and more volume (steps of 0.02 in ln V), and the shape and atoms relaxed, in the same magnetic order, the pressure changes by +1.38 and −1.29 GPa, which is a bulk modulus of 66.6 GPa. Each 1% of volume changes a by 0.32%, b by 0.26% and c by 0.39%, and the angles too.", "The integral of the spin density's size, which is 0.20 μB per atom, changes by −4.68% when squeezed and by +4.05% when stretched, so d ln m/d ln V is 2.18.", "The remaining notes are on the crystal's structure and ground state.", "The magnetic order is undecided, since the lowest states are too close to rank with confidence. DFT often gives a metal weak moments that the real one lacks, so this one's may not be real."]}, "run_times": {"this_property": ["r²SCAN relaxation in a fixed cell, 7 runs (22 atoms, 225 k-points, spin-polarised): from 1.8 min (3 steps) to 6.4 min (4 steps) on 16 vCPUs, summing to 28 min."]}}